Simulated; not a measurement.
{"formula": "PbFeF5", "space_group": "C2/c", "property": "refractive index and optical absorption", "method": {"name": "r²SCAN+U by independent particles, moved to HSE06's gap, without excitons, local fields, phonons or spin–orbit coupling", "program": "dft", "known_error": "We have no test on magnets, and in our tests on 54 other crystals with direct gaps over 1.2 eV, it missed the refractive index measured below the gap by 3% on average."}, "notes": ["In a magnet one shift for all transitions is crude, and those within an ion's own shell, which colour many such crystals, are missing. If p, d or f levels of Pb form a band edge, spin–orbit coupling mixes them, which can brighten a weak or forbidden transition, though not one that parity forbids, and can shrink the spread between polarisations.", "The onsets share the error of HSE06's gap. In our tests on 44 magnetic insulators of 3d metals, HSE06 missed the measured gap, mostly an edge of absorption, by 0.7 eV on average, and was usually too wide.", "Coordinates of k are in the reciprocal axes of the conventional cell.", "The remaining notes are on the crystal's structure and ground state.", "In our tests on five chlorides and bromides, the gap in r²SCAN with a U was up to 1.5 eV too narrow. We have tested no fluoride, whose gap may be several eV too narrow.", "r²SCAN+U can choose the wrong magnetic order, or give one to a crystal that really has none."], "structure": {"cell": {"a": 8.928, "b": 6.832, "c": 7.845, "beta": 110.97}, "sites": [["Pb", "4e", 0, 0.4658, 0.25], ["Fe", "4a", 0, 0, 0], ["F", "4e", 0, 0.0562, 0.25], ["F", "8f", -0.0328, 0.2803, 0.9484], ["F", "8f", 0.2238, -0.0415, 0.5871]], "relaxed_in": "r²SCAN+U (U = 2.5 eV on Fe)", "starting_structure": "a calculated one from the Alexandria database"}, "values": {"refractive_index_at_long_wavelengths": 1.65, "electronic_permittivity": 2.73, "refractive_index_at_589_nm": 1.69, "refractive_index_at_589_nm_by_polarisation": {"at 12° from c": 1.66, "along b": 1.68, "at 33° from a": 1.72}, "birefringence_at_long_wavelengths": 0.048, "birefringence_at_589_nm": 0.055, "abbe_number": 28, "onset_of_direct_absorption_at_1_per_μm_eV": 3.95, "onset_above_band_gap_eV": 0.03, "onset_of_direct_absorption_at_10_per_μm_eV": 5.32, "direct_absorption_at_589_nm_per_μm": 0, "efficiency_of_an_ideal_solar_cell_0.5_μm_thick_by_direct_absorption_percent": 0.0}, "ground_state": {"method": "r²SCAN+U", "program": "dft", "energy_above_hull_meV_per_atom": 35, "magnetic_order": "antiferromagnetic"}, "notes_on_the_results": {"notes": ["Every transition is moved up by 1.05 eV, which makes the least direct gap 3.92 eV, as in HSE06. That is also its band gap.", "The transition across r²SCAN+U's least direct gap, at the zone-boundary point k = (1, 0, −0.5), is weak: its Kane energy 2|p|²/m is 0.17 eV, as a mean over polarisations. No transition at that point up to 3.0 eV higher has a mean Kane energy of 1 eV.", "Some polarisation reaches 1 per μm at 3.92 eV, and at 4.21 eV all of them do, a spread of 0.29 eV. The first polarisation lies along b and the last along a, 90° apart.", "Up to 11 eV, the mean ε₂, smoothed by 0.1 eV, has peaks of 0.54 at 4.6 eV, 1.9 at 6.1 eV, 2.8 at 7.5 eV and 3.8 at 8.7 eV."]}, "run_times": {"this_property": ["HSE06 single point with band energies (14 atoms, 45 k-points, bands at 5 k-points, spin-polarised): 57 s on 16 vCPUs (Intel Xeon).", "r²SCAN+U single point with independent-particle optics (14 atoms, 192 k-points, 122 bands, k·p interpolation between the k-points, spin-polarised): 90 s on 16 vCPUs (Intel Xeon).", "r²SCAN+U single point with independent-particle optics (14 atoms, 192 k-points, 1 k-point for the optics, 34 empty bands, spin-polarised): 75 s on 16 vCPUs (Intel Xeon).", "Together these used 59 vCPU-minutes."]}}